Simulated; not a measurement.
{"formula": "C24H31KN4O16", "space_group": "P-1", "property": "band gap", "method": {"name": "HSE06, without phonons or spin–orbit coupling, but for the values that name the coupling", "program": "dft", "known_error": "In our tests on 150 semiconductors to which it gave 1 to 4 eV, HSE06 missed the measured gap by 0.3 eV on average, and was up to about 1 eV too narrow in ionic ones."}, "notes": ["Coordinates of k are in the reciprocal axes of the conventional cell."], "values": {"band_gap_eV": 3.25, "gap_type": "direct", "valence_top_at": "zone-boundary point k = (0.5, 0.5, 0)", "conduction_bottom_at": "zone-boundary point k = (0.5, 0.5, 0)", "least_direct_gap_eV": 3.25, "band_gap_with_spin_orbit_eV": 3.25}, "structure": {"cell": {"a": 7.216, "b": 10.307, "c": 10.088, "alpha": 82.68, "beta": 71.61, "gamma": 85.05}, "sites": [["K", "1a", 0, 0, 0], ["C", "2i", 0.0394, 0.2919, 0.6156], ["C", "2i", 0.052, 0.1875, 0.5319], ["C", "2i", 0.1436, 0.722, 0.8007], ["C", "2i", 0.1476, 0.4021, 0.5646], ["C", "2i", 0.1648, 0.3141, 0.0311], ["C", "2i", 0.1796, 0.2053, 0.3915], ["C", "2i", 0.2612, 0.8274, 0.7008], ["C", "2i", 0.2767, 0.41, 0.4299], ["C", "2i", 0.2921, 0.312, 0.3424], ["C", "2i", 0.3527, 0.2433, 0.9579], ["C", "2i", 0.4227, 0.0187, 0.691], ["C", "2i", 0.4827, 0.1041, 0.7785], ["O", "2i", 0.0361, 0.2198, 0.1201], ["O", "2i", 0.0473, 0.9159, 0.4215], ["O", "2i", 0.1266, 0.8197, 0.1732], ["O", "2i", 0.1483, 0.6078, 0.1922], ["O", "2i", 0.311, 0.1606, 0.8695], ["O", "2i", 0.3279, 0.9091, 0.7782], ["O", "2i", 0.3628, 0.6147, 0.4489], ["O", "2i", 0.4595, 0.4883, 0.7265], ["N", "2i", 0.0869, 0.7127, 0.2408], ["N", "2i", 0.4006, 0.5188, 0.3809], ["H", "1b", 0, 0, 0.5], ["H", "2i", 0.0994, 0.3666, 0.9536], ["H", "2i", 0.1161, 0.6487, 0.74], ["H", "2i", 0.1365, 0.4779, 0.6317], ["H", "2i", 0.1919, 0.3865, 0.093], ["H", "2i", 0.1861, 0.1311, 0.323], ["H", "2i", 0.1699, 0.8862, 0.6445], ["H", "2i", 0.2233, 0.6727, 0.8709], ["H", "2i", 0.3228, 0.0751, 0.64], ["H", "2i", 0.3931, 0.3217, 0.2369], ["H", "2i", 0.3852, 0.7831, 0.6228], ["H", "2i", 0.4142, 0.1844, 0.0345], ["H", "2i", 0.4593, 0.3145, 0.8956], ["H", "2i", 0.4269, 0.819, 0.2907], ["H", "2i", 0.4301, 0.9533, 0.1607], ["H", "2i", 0.4476, 0.0137, 0.3914]], "relaxed_in": "r²SCAN+rVV10", "starting_structure": "a measured one from the Crystallography Open Database"}, "ground_state": {"method": "r²SCAN+rVV10", "program": "dft", "energy_above_hull_meV_per_atom": 407, "band_gap_eV": 2.4, "magnetic_order": "none"}, "notes_on_the_results": {"notes": ["Spin–orbit coupling doesn't change the gap in r²SCAN on this structure, and so is taken not to change HSE06's.", "The remaining notes are on the crystal's structure and ground state.", "Its volume ends 8% smaller than in the measured structure from which it began. The calculation leaves out thermal and zero-point expansion."]}, "run_times": {"this_property": ["HSE06 single point with band energies (76 atoms, 18 k-points, bands at 6 k-points): 44 s on 32 vCPUs (AMD EPYC).", "r²SCAN single point, 2 runs (76 atoms): 11 s (18 k-points) and 28 s (60 k-points) on 16 vCPUs (AMD EPYC).", "r²SCAN single point with band energies, 3 runs (76 atoms, 18 k-points): from 14 s (bands at 15 k-points) to 35 s (bands at 62 k-points) on 16 vCPUs (AMD EPYC), summing to 72 s.", "r²SCAN+SOC single point with band energies (76 atoms, 18 k-points, with a search for the band edges over many further k-points): 39 s on 16 vCPUs (AMD EPYC).", "Together these used 63 vCPU-minutes.", "Of these, the runs added for a study of the band edges with spin–orbit coupling (methods run: r²SCAN, r²SCAN+SOC) used 40 vCPU-minutes.", "A calculation may also rest on runs that weren't added for it."]}}